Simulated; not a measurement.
{"formula": "Pd7Pt2In3", "space_group": "Fmmm", "property": "relaxed structure and formation energy", "method": {"name": "r²SCAN", "program": "our DFT code", "known_error": "On alloys and other crystals with few anions or none in our tests, it missed measured formation enthalpies by 0.05 eV per atom and volumes by 1.5% on average. Its competing phases and elements may have used any of our builds. Put on one zero, their energies agreed within 0.13 meV per atom in nine of ten, but about one magnetic run in fifty ended in another state."}, "notes": ["A learned potential took the relaxation's first steps, and DFT finished it. No distortion of lower symmetry was looked for, except any that an order of spins or orbitals brings, so the crystal may be unstable against one.", "The values with spin–orbit coupling rest on a further run, with no atom moved. All the others leave it out. In our tests on six compounds, our DFT code and VASP differed by 0.01 eV per atom on average in the coupling's effect on the formation energy.", "The hull is built from a list of measured and predicted phases of these elements, in the same method. Most of those were relaxed by a learned potential and then loosely by DFT, which in a few left the potential's cell as it was.", "In our tests the cohesive energies of 22 transition metals missed by 0.4 eV per atom on average, and a compound carries its elements' errors in proportion.", "The states at the Fermi level are averaged over about 0.1 eV.", "A label such as Pd1 counts that element's sites, in the structure's order.", "The formation energy is relative to fcc Pd (ferromagnetic in r²SCAN, unlike the real metal; the moments lower that metal by about 10 meV per Pd atom), fcc Pt and tetragonal In.", "Our list of phases has no other structure of this formula, so none was compared."], "values": {"formation_energy_eV_per_atom": -0.471, "energy_above_hull_meV_per_atom": 16, "cohesive_energy_eV_per_atom": 4.41, "band_gap_eV": 0.0, "states_at_fermi_level_per_eV_per_atom": 0.41, "unenhanced_sommerfeld_coefficient_mJ_per_K2_per_mol_of_atoms": 0.97, "density_g_per_cm3": 12.74, "volume_Å3_per_atom": 16.06, "magnetic_order": "none", "formation_energy_with_spin_orbit_eV_per_atom": -0.46, "band_gap_with_spin_orbit_eV": 0.0, "states_at_fermi_level_with_spin_orbit_per_eV_per_atom": 0.46, "dimensions_of_bonding": 3, "is_polar": false, "nearest_neighbours_Å": {"Pd–Pt": 2.79, "Pd–In": 2.8, "Pd–Pd": 2.8}, "neighbours": {"Pd1": "8 Pd at 2.80 Å and 4 In at 2.91 Å [cuboctahedron]", "Pd2": "4 In at 2.80 Å, 4 Pt at 2.80 Å and 4 Pd (2 at 2.90 and 2 at 2.91 Å) [cuboctahedron]", "Pd3": "2 Pt at 2.79 Å, 4 In at 2.80 Å and 6 Pd at 2.80 to 2.92 Å [cuboctahedron]", "Pt": "8 Pd (4 at 2.79 and 4 at 2.80 Å) and 4 In (1 at 2.90, 2 at 2.91 and 1 at 2.92 Å) [cuboctahedron]", "In1": "10 Pd (8 at 2.80 and 2 at 2.91 Å) and 2 Pt at 2.90 Å [cuboctahedron]", "In2": "9 Pd (8 at 2.80 and 1 at 2.91 Å) and 3 Pt (2 at 2.91 and 1 at 2.92 Å) [cuboctahedron]"}, "lowest_mixture_of_other_formulas": [{"formula": "Pd3In", "space_group": "I4/mmm", "share_of_atoms": 0.778, "formation_energy_eV_per_atom": -0.503, "structure_is_from": "the Materials Project"}, {"formula": "Pt3In", "space_group": "Pm-3m", "share_of_atoms": 0.222, "formation_energy_eV_per_atom": -0.433, "structure_is_from": "the Materials Project"}], "energy_above_that_mixture_meV_per_atom": 16}, "structure": {"cell": {"a": 5.819, "b": 7.595, "c": 17.448}, "sites": [["Pd", "4a", 0, 0, 0], ["Pd", "8f", 0.25, 0.25, 0.25], ["Pd", "16j", 0.25, 0.25, 0.0837], ["Pt", "8i", 0, 0, 0.3339], ["In", "4b", 0, 0, 0.5], ["In", "8i", 0, 0, 0.1667]], "relaxed_in": "r²SCAN", "before_relaxation": {"source": "a calculated one from the Alexandria database", "space_group": "Fmmm", "cell": {"a": 5.887, "b": 7.652, "c": 17.605}, "sites": [["Pd", "4a", 0, 0, 0], ["Pd", "8f", 0.25, 0.25, 0.25], ["Pd", "16j", 0.25, 0.25, 0.0838], ["Pt", "8i", 0, 0, 0.3337], ["In", "4b", 0, 0, 0.5], ["In", "8i", 0, 0, 0.1665]]}}, "notes_on_the_results": {"notes": ["The relaxed crystal is itself among the listed phases, one from Alexandria.", "No lower state came from starting with parallel or opposed spins."]}, "run_times": {"relaxation_and_ground_state": ["The learned potential PET-MAD, first guess at the structure, which DFT may not use (12 atoms): 13 s on 4 vCPUs (AMD EPYC).", "Our DFT code, r²SCAN single point, 8 runs (12 atoms): from 14 s (192 k-points, light settings) to 39 s (189 k-points, spin-polarised, light settings) on 4 vCPUs (AMD EPYC), summing to 3.0 min.", "Our DFT code, r²SCAN single point, 5 runs: from 14 s (12 atoms, 495 k-points) to 20 s (24 atoms, 96 k-points, spin-polarised, light settings) on 16 vCPUs (AMD EPYC), summing to 91 s.", "Our DFT code, r²SCAN relaxation (12 atoms, 189 k-points, 4 steps): 15 s on 16 vCPUs (AMD EPYC).", "Our DFT code, r²SCAN single point with band energies (12 atoms, 256 k-points, bands at 188 k-points): 18 s on 16 vCPUs (AMD EPYC).", "Our DFT code, r²SCAN single point with density of states (12 atoms, 96 k-points, 768-point k-mesh for the density of states): 14 s on 16 vCPUs (AMD EPYC).", "Our DFT code, r²SCAN+SOC single point with density of states (12 atoms, 96 k-points, 768-point k-mesh for the density of states): 37 s on 16 vCPUs (AMD EPYC).", "Together these used 60 vCPU-minutes."]}}